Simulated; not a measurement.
{"formula": "V2NiPd6", "space_group": "Fmmm", "property": "electric field gradients and quadrupole couplings", "method": {"name": "r²SCAN", "program": "our DFT code", "known_error": "In our tests on 74 crystals, none a known magnet or with a U, 83 quadrupole couplings lay typically 10% from the measured ones, but small ones can be far off, and in four salts with nearly degenerate d orbitals Fe's Mössbauer splittings were mostly 1.6 to 3 times too large."}, "notes": ["The gradients are for atoms at rest. Vzz is the tensor's principal value of largest size. A coupling is the size of eQVzz/h, for the isotope's tabulated quadrupole moment Q (Stone, IAEA, INDC(NDS)-0833, 2021). A site's number counts its element's sites in the structure's order.", "The gradient at Ni is less sure than the known error says. In our repeats of gradients over 0.3 × 10²¹ V/m² that passed our other checks, our DFT code's and VASP's sizes differed by over a quarter at 17 of 48 sites of Ni and 12 of 44 of Ir, against 4% of all others.", "The gradients are those of the magnetic state, whose order, uneven filling of the orbitals or slight distortion can give a site a gradient or an asymmetry that the structure's symmetry forbids. Where it makes a site's atoms differ, the largest is given. An NQR line leaves out the hyperfine field of that order, which would split it.", "The remaining notes are on the crystal's structure and ground state.", "r²SCAN can give a metal moments that are too large, or that the real one lacks, and can choose the wrong order."], "caution": "Some of these results are doubtful; see the notes after them.", "values": {"sites": {"V": {"Vzz_1e21_V_per_m2": 1.14, "asymmetry": 0.46, "Vzz_axis": "along c", "isotope": "51V", "quadrupole_coupling_size_MHz": 1.44, "highest_NQR_line_MHz": 0.302}, "Ni": {"Vzz_1e21_V_per_m2": -3.13, "asymmetry": 0.72, "isotope": "61Ni", "quadrupole_coupling_size_MHz": 12.3, "highest_NQR_line_MHz": 6.65}, "Pd1": {"Vzz_1e21_V_per_m2": -5.59, "asymmetry": 0.02, "isotope": "105Pd", "quadrupole_coupling_size_MHz": 89.3, "highest_NQR_line_MHz": 26.8}, "Pd2": {"Vzz_1e21_V_per_m2": -4.44, "asymmetry": 0.99, "isotope": "105Pd", "quadrupole_coupling_size_MHz": 70.9, "highest_NQR_line_MHz": 18.8}}}, "structure": {"cell": {"a": 3.894, "b": 11.24, "c": 11.597}, "sites": [["V", "8i", 0, 0, 0.3418], ["Ni", "4a", 0, 0, 0], ["Pd", "8h", 0, 0.3402, 0], ["Pd", "16m", 0, 0.1553, 0.1674]], "relaxed_in": "r²SCAN", "starting_structure": "a calculated one from the Alexandria database"}, "ground_state": {"method": "r²SCAN", "program": "our DFT code", "energy_above_hull_meV_per_atom": 9, "magnetic_order": "ferrimagnetic", "kind_of_order_is_decided_in_this_method": false}, "notes_on_the_results": {"notes": ["By Löwdin's projections, V's d orbitals hold 3.73 electrons, and dxy + dx²−y² − (dxz + dyz)/2 − dz² is +0.04, with z along the axis of Vzz. These counts move charge from anions to cations, so they compare only between sites with like neighbours, and to about 0.03 electron. A positive imbalance makes Vzz more positive, but uneven p orbitals, which aren't counted, often outweigh it.", "The gradient at Pd1 and Pd2 is what is left of large parts that cancel. In our repeats of gradients over 0.3 × 10²¹ V/m² that passed our other checks, our DFT code's and VASP's sizes differed by over a quarter at 3 of 36 sites of Pd and 12 of 55 of Pt.", "At Ni, Pd1 and Pd2, a coarser mesh of k-points may change the gradient by up to a quarter, or by 0.04 × 10²¹ V/m² where it is small.", "Where the asymmetry is near 1, Vzz's sign and axis say little.", "The remaining notes are on the crystal's structure and ground state.", "The magnetic order is undecided, since the lowest states are too close to rank with confidence."]}, "run_times": {"this_property": ["Our DFT code, r²SCAN single point with electric field gradients, 2 runs (9 atoms, spin-polarised): 90 s (1,536 k-points) and 2.7 min (3,000 k-points) on 16 vCPUs (AMD EPYC).", "Our DFT code, r²SCAN single point (9 atoms, 648 k-points, spin-polarised): 51 s on 16 vCPUs (AMD EPYC).", "Together these used 81 vCPU-minutes."]}}